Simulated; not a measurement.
{"formula": "SbF3", "space_group": "Pnma", "property": "spin–orbit splittings at the band edges", "method": {"name": "r²SCAN with spin–orbit coupling", "program": "dft", "known_error": "In our tests on 11 semiconductors with no atom heavier than tellurium, r²SCAN's split-off energies were typically 5% under the measured ones (in Carrier and Wei, arXiv:cond-mat/0403409), while its gaps are usually too narrow, and its spin splittings have had only one test against measurement (Sakano et al., arXiv:1205.3005)."}, "notes": ["The bands, and so the gap, were made self-consistent with spin–orbit coupling, with no atom moved.", "The crystal has an inversion, which with time reversal keeps every level twofold, so no band's spins are split.", "Coordinates of k are in the reciprocal axes of the conventional cell.", "The remaining notes are on the crystal's structure and ground state.", "The gap of a halide in r²SCAN+rVV10 is typically 25 to 35% too narrow, by our tests."], "caution": "The crystal's structure or ground state is in some doubt; see the notes after the results.", "values": {"r²SCAN_gap_without_the_coupling_eV": 5.47, "r²SCAN_gap_with_the_coupling_eV": 5.42, "valence_top_at": "near k = (0, 0.33, 0.33)", "conduction_bottom_at": "near k = (0.33, 0, 0.48)", "valence_spin_splitting_meV": 0, "valence_spin_splitting_coefficient_α_eV_Å": 0, "conduction_spin_splitting_meV": 0, "conduction_spin_splitting_coefficient_α_eV_Å": 0}, "measured": ["Measured on SbF3 (Ama2): optical gap 4.3 eV (UV-vis-NIR absorption edge)."], "structure": {"cell": {"a": 7.604, "b": 7.364, "c": 4.358}, "sites": [["Sb", "4c", 0.0534, 0.25, 0.0469], ["F", "4c", 0.4866, 0.25, 0.8943], ["F", "8d", 0.1411, 0.5734, 0.9046]], "relaxed_in": "r²SCAN+rVV10", "starting_structure": "a guess, made by putting other elements into another crystal's structure, and relaxing or resizing it with learned potentials"}, "ground_state": {"method": "r²SCAN+rVV10", "program": "dft", "energy_above_hull_meV_per_atom": 5, "magnetic_order": "none"}, "notes_on_the_results": {"notes": ["Without the coupling, neither edge is a threefold level that lies clear of the other bands, so no split-off energy is given.", "The remaining notes are on the crystal's structure and ground state.", "The crystal's relaxation moved far from the starting structure.", "The crystal lies 5 meV per atom above another structure of this formula, a measured one (COD 1527327) in space group Ama2."]}, "run_times": {"this_property": ["r²SCAN single point, 2 runs (16 atoms): 9 s (54 k-points) and 17 s (160 k-points) on 4 vCPUs (AMD EPYC).", "r²SCAN single point with band energies (16 atoms, 54 k-points, bands at 69 k-points): 8 s on 16 vCPUs (AMD EPYC).", "r²SCAN single point with band energies, 2 runs (16 atoms, 54 k-points): 12 s (bands at 10 k-points) and 13 s (bands at 30 k-points) on 4 vCPUs (AMD EPYC).", "r²SCAN+SOC single point with band energies (16 atoms, 54 k-points, with a search for the band edges over many further k-points): 15 s on 16 vCPUs (AMD EPYC).", "Together these used 9.5 vCPU-minutes."]}}